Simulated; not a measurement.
{"formula": "Pd4Ge", "space_group": "Cmmm", "property": "Bader charges", "method": {"name": "r²SCAN, with Bader's analysis of the density", "program": "our DFT code", "known_error": "In our tests on over 100 crystals, our DFT code's and VASP's mean charges of an element differed by 0.01 e in the median, and by about 0.3 e at most, in perchlorates, where our DFT code's match a calculation with all the electrons."}, "notes": ["A Bader charge is not an oxidation state: in a salt it's usually smaller, and in an alloy it also counts how the atoms share the space.", "Our own script averages the atoms' charges, and gives any maximum of the density on a bond between two like atoms of a non-metal or metalloid to those atoms.", "Electrons between the atoms, as in an electride, count as an atom's unless the density has a maximum there."], "values": {"mean_charges_e": {"Pd": -0.15, "Ge": 0.6}, "mean_basin_volumes_Å3": {"Pd": 16.7, "Ge": 12.2}}, "structure": {"cell": {"a": 4.026, "b": 9.991, "c": 3.928}, "sites": [["Pd", "4i", 0, 0.3527, 0], ["Pd", "4j", 0, 0.1496, 0.5], ["Ge", "2a", 0, 0, 0]], "relaxed_in": "r²SCAN", "starting_structure": "a calculated one from the Alexandria database"}, "ground_state": {"method": "r²SCAN", "program": "our DFT code", "energy_above_hull_meV_per_atom": 29, "magnetic_order": "none"}, "run_times": {"this_property": ["Our DFT code, r²SCAN single point with Bader charges (5 atoms, 1,120 k-points): 18 s on 4 vCPUs (AMD EPYC)."]}}